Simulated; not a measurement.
{"formula": "ThAsTe", "space_group": "P4/nmm", "property": "Seebeck coefficient against doping and temperature", "of": {"carriers": "holes"}, "method": {"name": "Boltzmann equation at a constant relaxation time, on r²SCAN's bands with spin–orbit coupling and without rVV10", "program": "The DFT code and BoltzTraP2 26.3.1", "known_error": "In our tests on six undoped semimetals at 300 K, it had the wrong sign in four, and missed the measured coefficients by 9 to 177 μV/K. In later tests with the DFT code on ScAs and WSi₂, whose bands overlap by over 1 eV, it had the right signs, and missed their small coefficients by up to 7 μV/K. Our only test on a doped crystal whose bands overlap by over 0.1 eV in r²SCAN was Cu₃SbSe₄, which is really a semiconductor, and there it missed measured coefficients by up to 340 μV/K."}, "notes": ["Each mass is that of one parabolic band with as many holes and the same conductivity or Seebeck coefficient. Those are of the holes alone, and count the undoped crystal's own among them.", "While one sign of carrier conducts, the coefficient depends on how the relaxation time changes with energy, and not on its length. The second set of values has scattering in proportion to the density of states, which in doped crystals missed measurements by more, nearly always falling short, and sometimes had the wrong sign. Among undoped semimetals it had the measured sign in CoSi, NbP, NbAs, TaAs and ScAs, but on r²SCAN's bands not in Fe₂VAl.", "Doping only moves the Fermi level in the static crystal's bands, which is crude at 10²¹ per cm³. Phonon drag and polarons are left out, and whether the crystal can be so doped or so heated isn't calculated.", "The remaining notes are on the crystal's structure and ground state.", "A real form can lie above another if it is made at high pressure or temperature. DFT can also misrank two forms, as r²SCAN puts rutile above anatase, and hcp Co above bcc."], "caution": "Some of these results are doubtful; see the notes after them.", "values": {"seebeck_coefficient_microvolt_per_K": null}, "structure": {"origin_choice": 2, "cell": {"a": 4.309, "c": 8.829}, "sites": [["Th", "2c", 0.25, 0.25, 0.2415], ["As", "2a", 0.75, 0.25, 0], ["Te", "2c", 0.25, 0.25, 0.6282]], "relaxed_in": "r²SCAN+rVV10", "starting_structure": "a calculated one from the Materials Project"}, "ground_state": {"method": "r²SCAN+rVV10", "program": "dft", "energy_above_hull_meV_per_atom": 12, "magnetic_order": "none"}, "notes_on_the_results": {"notes": ["The interpolation misses further points by about 17 meV, which is more than our check allows. So the figures are only a guide, and aren't counted as this crystal's values.", "The undoped crystal's own electrons and holes change the coefficient by 10 μV/K or more up to 10²¹ per cm³ at 300 K, up to 10²¹ at 600 K and up to 10²¹ at 900 K, and the second set's often at heavier doping and lower temperature too. Those values hang on the overlap, and on giving electrons and holes the same relaxation time. r²SCAN can close a real gap.", "The bands have an overlap of 2.85 eV, against an overlap of 2.93 eV without spin–orbit coupling. A narrow gap or an overlap can change much with the method, and these results with it. r²SCAN puts empty f bands too low and filled ones too high, so these results would be unreliable if the narrow f bands of Th lay near a band edge, which this calculation doesn't tell.", "Within 0.3 eV of their top, the valence bands have maxima at a point near k = (0.5, 0.5, 0.27) (2 valleys). Here k is in the reciprocal axes of the conventional cell. Valleys with a barrier of under 15 meV between them count as one.", "BoltzTraP2 interpolated the bands from 692 k-points that symmetry leaves distinct, and misses further points in and around the overlap by about 17 meV.", "If the real crystal has a gap, even HSE06 may leave it too narrow or closed, since the structure was relaxed without one, which can move the bonds that set it.", "The undoped values hang on the overlap, and the coefficient above all on the assumption that electrons and holes have the same relaxation time.", "The values without an axis are for grains of all orientations side by side. It can conduct under 5% as well along c as it does at best, so the coefficient there is of little use, and a few carriers of the other sign can set it.", "The highest power factor is sought among the dopings of 10¹⁷ to 10²¹ per cm³ that give the coefficient the carriers' own sign, and leave the Fermi level within 0.5 eV of the overlap. At 300, 600 and 900 K it is still rising at one of those limits. At 300, 600 and 900 K its coefficient is under 100 μV/K in size, so the carriers' own conduction of heat would leave a poor thermoelectric.", "The remaining notes are on the crystal's structure and ground state.", "The crystal lies 12 meV per atom above another structure of this formula, one built by analogy with a form of UAsTe, in space group I4/mmm."]}, "run_times": {"this_property": ["r²SCAN single point, 2 runs (6 atoms): 8 s (64 k-points) and 14 s (512 k-points) on 4 vCPUs (AMD EPYC).", "r²SCAN single point with band energies (6 atoms, 294 k-points, bands at 144 k-points): 15 s on 4 vCPUs (AMD EPYC).", "r²SCAN+SOC single point with band energies, 4 runs (6 atoms, 294 k-points): from 13 s (bands at 32 k-points) to 33 s (bands at 256 k-points) on 16 vCPUs (AMD EPYC), summing to 91 s.", "BoltzTraP2, band interpolation and Boltzmann transport (6 atoms, 15 bands, 692 irreducible k-points): 19 s on 4 vCPUs (AMD EPYC).", "BoltzTraP2, band interpolation and search for valleys (6 atoms, 15 bands, 692 irreducible k-points): 11 s on 4 vCPUs (AMD EPYC).", "Together these used 29 vCPU-minutes."]}}